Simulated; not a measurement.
{"formula": "Ag3Fe(AsO4)2", "space_group": "C2/m", "property": "dielectric response", "method": {"name": "r²SCAN+U (U = 2.5 eV on Fe) finite displacements for the vibrations and the Born charges, by forces and Berry phases, and HSE06 perturbation theory for the electronic permittivity, at 0 K, in its magnetic order and averaged over that order's domains", "program": "dft", "known_error": "In our tests of this method on magnetic insulators in which HSE06 gave a value, most of them with a U, the electronic permittivity was typically 5% from the measured one (12 crystals, whose mean errors reached 10%), and the static one typically 7% (15, many measured at room temperature, whose mean errors reached 21%)."}, "notes": ["Perturbation theory here doesn't take r²SCAN with spin, so the electronic permittivity is HSE06's, on the same structure.", "The indices and the reflectance, at normal incidence, hold well below the gap and above the vibrations, and the polarisability is by Clausius and Mossotti's relation. A single permittivity is a mean over directions, and the single index and the reflectance follow from the mean electronic permittivity. The principal indices are listed lowest first, and the birefringence is their spread.", "Tensors have x along a and y in the plane of a and b, and a Born tensor is that of the atom at its site's listed position, with a row for each direction of the field. An element's sites are numbered in the structure's order.", "The listed frequencies are harmonic, at Γ and transverse, with each degenerate set given once, and a negative one is imaginary. Stability away from Γ wasn't calculated.", "The remaining notes are on the crystal's structure and ground state.", "In our tests on oxides, the gap in r²SCAN with a U missed measured ones by 0.5 eV on average, and was about as often too wide as too narrow.", "r²SCAN+U can choose the wrong magnetic order, or give one to a crystal that really has none."], "caution": "Some of these results are doubtful; see the notes after them.", "structure": {"cell": {"a": 8.837, "b": 5.576, "c": 7.3, "beta": 93.97}, "sites": [["Ag", "2a", 0, 0, 0], ["Ag", "4i", 0.3271, 0, 0.8154], ["Fe", "2c", 0, 0, 0.5], ["As", "4i", 0.3421, 0, 0.3039], ["O", "4i", 0.227, 0, 0.478], ["O", "4i", 0.2414, 0, 0.0998], ["O", "8j", 0.0386, 0.2581, 0.6934]], "relaxed_in": "r²SCAN+U (U = 2.5 eV on Fe)", "starting_structure": "a calculated one, made by putting other elements into a structure from the Materials Project or the Crystallography Open Database and relaxing it with the learned potential PET-OMat"}, "values": {"static_permittivity": null, "electronic_permittivity": 4.14, "ionic_permittivity": null, "refractive_index": 2.03, "principal_refractive_indices": [2.02, 2.026, 2.054], "birefringence": 0.034, "reflectance_below_the_gap": 0.116, "electronic_polarisability_Å3_per_formula_unit": 21.9, "static_permittivity_tensor": null, "electronic_permittivity_tensor": [[4.21, 0, -0.04], [0, 4.11, 0], [-0.04, 0, 4.1]], "born_charges_e": [{"site": "Ag1", "mean": 1.33, "tensor": [[1.52, 0, 0.02], [0, 0.94, 0], [0.11, 0, 1.54]]}, {"site": "Ag2", "mean": 1.4, "tensor": [[1.35, 0, -0.3], [0, 1.24, 0], [-0.21, 0, 1.61]]}, {"site": "Fe", "mean": 4.21, "tensor": [[4.4, 0, 0.87], [0, 4.61, 0], [-0.42, 0, 3.6]]}, {"site": "As", "mean": 3.91, "tensor": [[4.02, 0, -0.24], [0, 4.19, 0], [0.42, 0, 3.53]]}, {"site": "O1", "mean": -2.01, "tensor": [[-2.88, 0, 0.63], [0, -1.19, 0], [0.78, 0, -1.96]]}, {"site": "O2", "mean": -1.78, "tensor": [[-1.58, 0, -0.32], [0, -1.43, 0], [-0.4, 0, -2.34]]}, {"site": "O3", "mean": -2.14, "tensor": [[-1.93, -0.57, -0.11], [-0.6, -2.79, -0.52], [-0.21, -0.57, -1.7]]}], "infrared_active_frequencies_cm-1": [-29, 57, 57, 71, 90, 123, 166, 195, 223, 234, 250, 291, 314, 350, 391, 410, 462, 723, 772, 814, 835], "permittivity_that_each_adds": null, "other_optical_frequencies_cm-1": [39, 41, 51, 81, 142, 179, 195, 241, 319, 328, 360, 380, 394, 463, 727, 781, 830, 842], "highest_polar_longitudinal_frequency_cm-1": 884}, "ground_state": {"method": "r²SCAN+U", "program": "dft", "energy_above_hull_meV_per_atom": 6, "magnetic_order": "antiferromagnetic"}, "notes_on_the_results": {"notes": ["Those differ slightly, which adds to the error of any difference between the runs, and can by itself fail a check.", "The static permittivity is too unsure to count as a result. A vibration at Γ is imaginary, at 29i cm⁻¹, so in r²SCAN+U the crystal would distort, unless zero-point motion or heat holds it. The ions' response holds only at a minimum. Moving the atoms along the vibration at 29i cm⁻¹ would lower the space group to C2. From the electrons and the real vibrations alone, the static permittivity would be 16.9 along b, and from 10.2 to 13.4 in the plane of a and c, with a mean of 13.5. That leaves out a polar vibration that came out imaginary or at zero, so a real crystal's value may be far higher for a field along that vibration's dipole.", "The lowest optical vibration's kinetic energy is 67% Ag and 24% O, and the highest one's 81% O and 19% As.", "By site, the lowest vibration's kinetic energy is 67% Ag1 and 20% O2.", "Where the gap without exact exchange is narrow or closed, as it is here, HSE06's electronic permittivity can be far off.", "The structure's symmetry forbids piezoelectricity.", "For comparison, the crystal was relaxed again and calculated wholly in PBEsol, with a U of 3.5 eV on Fe. Its volume there is 0.7% smaller, and its space group is P-1. Its gap on the k-mesh is then 0.71 eV. That gives a mean electronic permittivity of 6.12 and a static one of 16.0, with the lowest vibration at 47 cm⁻¹. That relaxation, and any run in PBEsol with phonons or Berry phases, count in this record's times, but not in its values."]}, "run_times": {"this_property": ["r²SCAN+U finite-difference Γ-point phonons with their ground state (28 atoms, 72 k-points, spin-polarised): 19 min on 16 vCPUs (AMD EPYC).", "r²SCAN+U single point with Berry-phase polarisation, 43 runs (28 atoms, 140 k-points, spin-polarised): 32 s to 2.1 min each on 16 vCPUs (AMD EPYC), summing to 62 min.", "HSE06 single point (28 atoms, 30 k-points, spin-polarised): 61 s on 16 vCPUs (AMD EPYC).", "HSE06 DFPT permittivity and Born charges with their ground state (28 atoms, 30 k-points, further k-points of its own for the field's response, spin-polarised): 14 min on 32 vCPUs (AMD EPYC).", "r²SCAN+U finite-difference Γ-point phonons with their ground state (28 atoms, 280 k-points, spin-polarised): 5.4 h on 16 vCPUs (AMD EPYC).", "PBEsol+U single point, 3 runs (28 atoms, spin-polarised): from 8 s (30 k-points) to 30 s (144 k-points) on 16 vCPUs (AMD EPYC), summing to 63 s.", "PBEsol+U relaxation, 2 runs (28 atoms, 60 k-points, spin-polarised): 17 s (2 steps) and 60 s (13 steps) on 16 vCPUs (AMD EPYC).", "PBEsol+U single point with band energies, 3 runs (28 atoms, 120 k-points, spin-polarised): from 34 s (bands at 30 k-points) to 51 s (bands at 215 k-points) on 16 vCPUs (AMD EPYC), summing to 2.1 min.", "PBEsol+U DFPT Γ-point phonons, permittivity and Born charges with their ground state (28 atoms, 120 k-points, further k-points of its own for the field's response, spin-polarised): 15 min on 16 vCPUs (AMD EPYC).", "Together these used 121 vCPU-hours."]}}